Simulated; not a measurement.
{"formula": "Ba2Pd2In", "space_group": "Fdd2", "property": "optical response and colour of a metal", "method": {"name": "r²SCAN", "program": "dft", "known_error": "In our tests on 21 metals, its reflectance near 633 nm missed the measured one by 4 percentage points in the median, but by 19 to 28 in copper, TiN and AuAl₂, and in an earlier test by 38 in VN."}, "notes": ["The spectrum is that of independent particles, without local fields or spin–orbit coupling. The free electrons' damping isn't calculated, but taken as 0.1 eV. The transitions between bands are smeared by 0.1 eV, and their lifetimes, which would smooth peaks and dips, are left out.", "A reflectance is a flat surface's at normal incidence, and the colour is that of its mirror reflection in daylight. They and ε are means over polarisations. The film is free-standing and has that mean ε, and the sunlight is AM1.5G. The sphere is far smaller than the wavelength, and a value for a range is a mean over photon energy.", "The lowest plasmon is taken as the first energy at which ε₁ rises through zero with an ε₂ under 2, or under 5 if that zero is sharp. The strongest peak of energy loss can lie far higher. Over 8 eV ε₁ often grazes zero, so the plasmon can be many eV wide, and another zero could have counted. Its energy hasn't been tested against measurement."], "caution": "The crystal's structure or ground state is in some doubt; see the notes after the results.", "structure": {"cell": {"a": 11.051, "b": 16.651, "c": 6.245}, "sites": [["Ba", "16b", 0.0799, 0.1996, 0], ["Pd", "16b", 0.0836, 0.1282, 0.5012], ["In", "8a", 0, 0, 0.2626]], "relaxed_in": "r²SCAN", "starting_structure": "a guess, made by putting other elements into a structure that a learned potential had relaxed, and scaling its cell"}, "values": {"unscreened_plasma_energy_of_free_electrons_eV": 2.25, "least_unscreened_plasma_energy_over_polarisations_eV": 1.93, "polarisation_of_plasmon_and_onset": "along b", "lowest_plasmon_eV": 8.78, "interband_onset_eV": null, "reflectance_percent": {"450 nm": 44, "550 nm": 47, "633 nm": 54, "650 nm": 56}, "permittivity_at_633_nm": {"ε1": -4.8, "ε2": 12}, "interband_ε2": {"0.5 eV": 36, "0.75 eV": 42, "1 eV": 31, "1.25 eV": 28, "1.5 eV": 23, "2 eV": 11, "3 eV": 7.9, "5 eV": 4.6}, "plasmonic_quality_−ε1/ε2_at_633_nm": 0.4, "colour_CIELAB": {"L*": 75, "a*": 3, "b*": 5, "C*": 6}, "sunlight_absorbed_by_an_opaque_piece_percent": 45, "daylight_through_a_10_nm_film_percent": 39, "width_of_hyperbolic_range_eV": 0.0, "absorption_of_a_small_sphere_in_water_um2_per_um3": {"400 to 700 nm": 26, "700 to 1350 nm": 6.0}, "mean_interband_ε2_from_800_to_2500_nm": 32}, "ground_state": {"method": "r²SCAN", "program": "dft", "energy_above_hull_meV_per_atom": 10, "magnetic_order": "none"}, "notes_on_the_results": {"notes": ["The free electrons' plasma energy is 2.25 eV (2.3 along a, 2.5 along b and 1.9 along c). The plasmon is given for light polarised along b, where the crystal conducts best. That polarisation's ε₁ first rises through zero at 0.46 eV, but with an ε₂ of 46 that is too damped to count as a plasmon. The lowest zero that is sharp, or has little loss, is the plasmon at 8.78 eV.", "For light polarised along b, the ε₂ of the transitions between bands is already over 1 at 0.3 eV, the lowest energy that is looked at, so no onset is given. A clear window, in which it stays under 1 just above the plasmon, is looked for only where the plasmon lies under 5 eV.", "At 633 nm, by axis, ε is −5.1 + 12i along a, −8.4 + 14i along b and −0.89 + 10i along c. Depending on the polarisation, it reflects 56% along a, 63% along b and 44% along c, a contrast of 18 points by the unrounded values.", "The absorption of a small sphere of it in water has no strong, clear peak between 0.5 and 5 eV, but rises to 108 μm² per μm³ by 5 eV. The sphere's plasmon needs ε₁ near −3.5 and a small ε₂.", "From 2.03 eV to 3.58 eV, ε₁ is negative for one polarisation and positive for another, and that is the widest of several such stretches. But to count as hyperbolic it has to be larger in size than ε₂ in both, and no such range is 0.05 eV wide. Within that stretch it comes nearest at 2.96 eV, where ε is −1.3 + 7.7i along a, −3.0 + 6.8i along b and 2.2 + 9.3i along c.", "The remaining notes are on the crystal's structure and ground state.", "The crystal lies 10 meV per atom above another structure of this formula, one built by analogy with a form of Sr₂Pd₂In, in space group C2/c."]}, "run_times": {"this_property": ["r²SCAN single point with independent-particle optics (10 atoms, 240 k-points, 120-point k-mesh for the optics, 188 bands, k·p interpolation between the k-points): 4.2 min on 4 vCPUs (Intel Xeon)."]}}